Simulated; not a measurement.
{"series": "Cl on the dangling bonds in a stack of HfO₂ on Ge(001)", "what_changes": "the site", "about": "These values are gathered from the members' own records, and the series may have further members that aren't given here. A pair of members is compared in the methods that have both. The methods disagree on it if two put it in opposite orders, each by more than any stated margin, and it's otherwise too close to tell if one is within that margin. Signs are counted likewise. A percentage is null where the mean size is within the margin. Agreement between methods doesn't show that they're right.", "quantities": [{"quantity": "the binding energy against the free atoms or radicals, in eV, with the Fermi level at mid-gap in Ge", "methods_and_checks": ["Plane-wave PAW DFT, with waves that fade out about a cutoff of 510 eV and end at 561, the one k-point (¼, ¼, ¼) and 0.01 eV of Gaussian smearing. The meta-GGA r²SCAN and the screened hybrid HSE06 each relaxed all the atoms, at a fixed lattice. The learned potential PET-MAD proposed the forms. Each defect is in its lowest held charge, and a group such as OH is whole unless a note says otherwise. A layer's band edges are calculated apart, in the same functional on a k-mesh, and lined up by the potential at its inner atoms. They are the bulk material's, and lack a thin layer's confinement, though a monolayer's are those of the lone sheet. A crystal's have r²SCAN's shift from spin–orbit coupling, which nothing else has, and a glass's lie in the tails of its bands. Against 10 measured activation energies of H₂'s reaction with dangling bonds and of the H's loss, with zero-point terms, HSE06 was 0.35 eV off on average (16% of their size). That missed our marks, but beat predicting no change between like cases. The others' mean misses were: HISS 0.36 eV (17%), r²SCAN 0.39 eV (18%). At the Si and Ge of a channel, its barriers counted from H₂ in the gas were on average 0.33 eV too low (21%), and its energies to free an H atom 0.48 eV too high (18%). Some of the measured barriers count from H₂ dissolved in the oxide, which could move that first error by 0.1 eV (6%) either way. Those are all in Si, SiGe, SiC or SiO₂, and no other material's, passivant's or step's energy was checked. r²SCAN's anharmonic X–H stretches were on average 2.6% from 12 measured ones, some of them on free surfaces. That failed our check, as it did no better between like cases than predicting no change. Against 10 measured levels of dangling bonds at Si and SiC under SiO₂, HSE06 was 0.58 eV off on average (28% of the gap). That failed our check, as it did no better between like cases than predicting no change. On Si its +1/0 levels were on average 0.31 eV too low (28%), and its 0/−1 levels 0.13 eV too high (12%). On SiC those of a C adatom over a second-layer C, which may not be the measured centre, were 2.01 eV too high (62%). Against 46 measured levels of main-group defects in bulk crystals, placed in the middle of such stacks' channels, HSE06 gave a value for 43, and was 0.13 eV off on average (7% of the gap). That missed our marks, but beat predicting no change between like cases. Against 24 measured levels of transition metals placed likewise, HSE06 was 0.18 eV off on average (13% of the gap). That passed our check. Against 9 measured levels in insulators, which are less surely assigned, HSE06 gave a value for 7, and was 0.54 eV off on average (8% of the insulator's calculated gap), mostly too low. That missed our marks, but beat predicting no change between like cases. Against 36 measured valence offsets at insulators, HSE06 was 0.73 eV off on average (36% of their size), mostly too low. That missed our marks, but beat predicting no change between like cases. HSE06's isotropic hyperfine couplings were a median of 22% from 9 measured ones. That missed our marks, but beat predicting no change between like cases. For HfO₂ on Ge(001), the HSE06 barrier for holes from Ge into amorphous HfO₂, as a mean over its interfaces, is 0.86 eV (32%) under the median of 6 laboratories' measurements, which span 0.6 eV. For HfO₂ on Ge(001), the HSE06 barrier for electrons from Ge into amorphous HfO₂, as a mean over its interfaces, is 1.05 eV (53%) over the median of 3 laboratories' measurements. "], "members": [{"member": "a dangling bond on Ge, backed by three Ge, at H107, 0.6 Å into the Ge from interface 2, the lower (001) face of Ge under HfO₂", "note": "At mid-gap HSE06 has the charge −1 when bare, and 0 with the passivant. The stack was built round an H atom at this site, so a larger passivant may have less room than one that was there as the insulator grew. In HSE06 the passivant isn't only a cap, as it also bonds to other atoms: in charge 0, Hf199. Such a charge's energies aren't those of one bond. ", "HSE06": 3.2, "HISS": 3.47, "r²SCAN": 3.38}, {"member": "a dangling bond on Ge, backed by three Ge, at H94, 0.4 Å into the Ge from interface 1, the upper (001) face of Ge under HfO₂", "note": "At mid-gap HSE06 has the charge −1 when bare, and 0 with the passivant. The stack was built round an H atom at this site, so a larger passivant may have less room than one that was there as the insulator grew. In HSE06 the passivant isn't only a cap, as it also bonds to other atoms: in charge +2, Hf197, Hf203 and Hf205. Such a charge's energies aren't those of one bond. Bare: In r²SCAN charge +1 lies 0.96 eV lower, by its relaxation alone, once the defect has moved to a site nearby, which isn't counted here. Bare: In charge −1 the atoms ended in different forms in HSE06 and r²SCAN, so part of their difference is one of structure.", "HSE06": 1.65, "HISS": 1.88, "r²SCAN": 1.88}, {"member": "a dangling bond on Ge, backed by two Ge and one O, at H105, 0.3 Å into the Ge from interface 2, the lower (001) face of Ge under HfO₂", "note": "At mid-gap HSE06 has the charge −1 when bare, and 0 with the passivant. The stack was built round an H atom at this site, so a larger passivant may have less room than one that was there as the insulator grew.", "HSE06": 1.9, "HISS": 2.11, "r²SCAN": 2.11}], "agreement": {"margin": 0.05, "all methods": {"on_each_member's_sign": {"agree": 3, "disagree": 0}, "on_each_pair's_order": {"agree": 3, "disagree": 0}}, "HISS against HSE06": {"on_each_member's_sign": {"agree": 3, "disagree": 0}, "on_each_pair's_order": {"agree": 3, "disagree": 0}, "mean_difference": 0.237, "mean_absolute_difference_as_percent_of_the_mean_size": 10.5, "mean_absolute_difference_in_changes_between_members_as_percent_of_their_mean_size": 3.9}, "r²SCAN against HSE06": {"on_each_member's_sign": {"agree": 3, "disagree": 0}, "on_each_pair's_order": {"agree": 3, "disagree": 0}, "mean_difference": 0.207, "mean_absolute_difference_as_percent_of_the_mean_size": 9.2, "mean_absolute_difference_in_changes_between_members_as_percent_of_their_mean_size": 3.2}}}, {"quantity": "the energy that passivation takes up, in eV, with atoms exchanged with their elements and the Fermi level at mid-gap in Ge", "methods_and_checks": ["Plane-wave PAW DFT, with waves that fade out about a cutoff of 510 eV and end at 561, the one k-point (¼, ¼, ¼) and 0.01 eV of Gaussian smearing. The meta-GGA r²SCAN and the screened hybrid HSE06 each relaxed all the atoms, at a fixed lattice. The learned potential PET-MAD proposed the forms. Each defect is in its lowest held charge, and a group such as OH is whole unless a note says otherwise. A layer's band edges are calculated apart, in the same functional on a k-mesh, and lined up by the potential at its inner atoms. They are the bulk material's, and lack a thin layer's confinement, though a monolayer's are those of the lone sheet. A crystal's have r²SCAN's shift from spin–orbit coupling, which nothing else has, and a glass's lie in the tails of its bands. Against 10 measured activation energies of H₂'s reaction with dangling bonds and of the H's loss, with zero-point terms, HSE06 was 0.35 eV off on average (16% of their size). That missed our marks, but beat predicting no change between like cases. The others' mean misses were: HISS 0.36 eV (17%), r²SCAN 0.39 eV (18%). At the Si and Ge of a channel, its barriers counted from H₂ in the gas were on average 0.33 eV too low (21%), and its energies to free an H atom 0.48 eV too high (18%). Some of the measured barriers count from H₂ dissolved in the oxide, which could move that first error by 0.1 eV (6%) either way. Those are all in Si, SiGe, SiC or SiO₂, and no other material's, passivant's or step's energy was checked. r²SCAN's anharmonic X–H stretches were on average 2.6% from 12 measured ones, some of them on free surfaces. That failed our check, as it did no better between like cases than predicting no change. Against 10 measured levels of dangling bonds at Si and SiC under SiO₂, HSE06 was 0.58 eV off on average (28% of the gap). That failed our check, as it did no better between like cases than predicting no change. On Si its +1/0 levels were on average 0.31 eV too low (28%), and its 0/−1 levels 0.13 eV too high (12%). On SiC those of a C adatom over a second-layer C, which may not be the measured centre, were 2.01 eV too high (62%). Against 46 measured levels of main-group defects in bulk crystals, placed in the middle of such stacks' channels, HSE06 gave a value for 43, and was 0.13 eV off on average (7% of the gap). That missed our marks, but beat predicting no change between like cases. Against 24 measured levels of transition metals placed likewise, HSE06 was 0.18 eV off on average (13% of the gap). That passed our check. Against 9 measured levels in insulators, which are less surely assigned, HSE06 gave a value for 7, and was 0.54 eV off on average (8% of the insulator's calculated gap), mostly too low. That missed our marks, but beat predicting no change between like cases. Against 36 measured valence offsets at insulators, HSE06 was 0.73 eV off on average (36% of their size), mostly too low. That missed our marks, but beat predicting no change between like cases. HSE06's isotropic hyperfine couplings were a median of 22% from 9 measured ones. That missed our marks, but beat predicting no change between like cases. For HfO₂ on Ge(001), the HSE06 barrier for holes from Ge into amorphous HfO₂, as a mean over its interfaces, is 0.86 eV (32%) under the median of 6 laboratories' measurements, which span 0.6 eV. For HfO₂ on Ge(001), the HSE06 barrier for electrons from Ge into amorphous HfO₂, as a mean over its interfaces, is 1.05 eV (53%) over the median of 3 laboratories' measurements. "], "members": [{"member": "a dangling bond on Ge, backed by three Ge, at H107, 0.6 Å into the Ge from interface 2, the lower (001) face of Ge under HfO₂", "note": "At mid-gap HSE06 has the charge −1 when bare, and 0 with the passivant. The stack was built round an H atom at this site, so a larger passivant may have less room than one that was there as the insulator grew. In HSE06 the passivant isn't only a cap, as it also bonds to other atoms: in charge 0, Hf199. Such a charge's energies aren't those of one bond. ", "HSE06": -1.89, "HISS": -2.26, "r²SCAN": -2.09}, {"member": "a dangling bond on Ge, backed by three Ge, at H94, 0.4 Å into the Ge from interface 1, the upper (001) face of Ge under HfO₂", "note": "At mid-gap HSE06 has the charge −1 when bare, and 0 with the passivant. The stack was built round an H atom at this site, so a larger passivant may have less room than one that was there as the insulator grew. In HSE06 the passivant isn't only a cap, as it also bonds to other atoms: in charge +2, Hf197, Hf203 and Hf205. Such a charge's energies aren't those of one bond. Bare: In r²SCAN charge +1 lies 0.96 eV lower, by its relaxation alone, once the defect has moved to a site nearby, which isn't counted here. Bare: In charge −1 the atoms ended in different forms in HSE06 and r²SCAN, so part of their difference is one of structure.", "HSE06": -0.35, "HISS": -0.67, "r²SCAN": -0.58}, {"member": "a dangling bond on Ge, backed by two Ge and one O, at H105, 0.3 Å into the Ge from interface 2, the lower (001) face of Ge under HfO₂", "note": "At mid-gap HSE06 has the charge −1 when bare, and 0 with the passivant. The stack was built round an H atom at this site, so a larger passivant may have less room than one that was there as the insulator grew.", "HSE06": -0.59, "HISS": -0.9, "r²SCAN": -0.81}], "agreement": {"margin": 0.05, "all methods": {"on_each_member's_sign": {"agree": 3, "disagree": 0}, "on_each_pair's_order": {"agree": 3, "disagree": 0}}, "HISS against HSE06": {"on_each_member's_sign": {"agree": 3, "disagree": 0}, "on_each_pair's_order": {"agree": 3, "disagree": 0}, "mean_difference": -0.333, "mean_absolute_difference_as_percent_of_the_mean_size": 35.3, "mean_absolute_difference_in_changes_between_members_as_percent_of_their_mean_size": 3.9}, "r²SCAN against HSE06": {"on_each_member's_sign": {"agree": 3, "disagree": 0}, "on_each_pair's_order": {"agree": 3, "disagree": 0}, "mean_difference": -0.217, "mean_absolute_difference_as_percent_of_the_mean_size": 23.0, "mean_absolute_difference_in_changes_between_members_as_percent_of_their_mean_size": 1.9}}}]}